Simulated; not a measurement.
{"material": "amorphous Al₂Si₂O₇ on InP", "family": "amorphous insulators on silicon, germanium and other cubic channels", "design": {"channel": "InP", "host": "Si", "guest": "Al", "share": 0.5, "nitrogen": 0}, "what": "band alignment of amorphous Al₂Si₂O₇ and InP(001), as the mean of 10 stacks", "method": "A stack is periodic, with two abrupt interfaces on InP(001), and has no native oxide, interlayer, hydrogen or fixed charge. Both of the channel's faces end in In. The insulator has just enough extra anions to take the electrons of the faces' cut bonds. The insulator was melted and quenched between the faces by the learned potential PET-MAD, with every mass set to 25 u, under restraints that keep the channel whole, its back bonds free of anions, the anions apart and the film unpolarised. Then r²SCAN relaxed it for up to about eight steps at one k-point, with the channel's inner planes held, and lined up the two sides by the potentials at their atoms. The insulator's edges are medians over 6 cells of the glass alone, which PET-MAD quenched and r²SCAN relaxed. They are from PBE0 with 1/ε∞ of exact exchange, in one snapshot of PET-MAD's zero-point and 300 K vibrations. The channel's edges are HSE06's at r²SCAN's lattice, with the valence edge raised as spin–orbit coupling raises r²SCAN's. The code is our DFT code, but for the channel's lattice and spin–orbit shift and the glass's ε∞, which are VASP's. The optical permittivity is from r²SCAN in VASP.", "check_against_measurements": {"summary": "This method failed its check, against internal photoemission from one group on 12 channels and photoemission from seven groups on silicon. Between channels, a change in the insulator's conduction edge over the channel's valence edge was 0.68 eV off (root mean square), where 0.5 was allowed and predicting no change gives 0.70. A change of insulator was 0.69 eV off for electrons, against 0.64, and 0.87 for holes, against 0.92. Without silica, both were about twice as far off as predicting no change. Against internal photoemission, the conduction edges of insulators other than silica lay 0.5 eV too low on silicon, on average, and 0.5 eV too high on germanium. Barriers for holes were 0.7 eV too high on average, and Al₂O₃'s and HfO₂'s on silicon 0.9 to 2.3 eV too high. Nine of the alloy channels weren't compared, SiGe among them. The channel's gap, which the barrier for electrons subtracts, is unchecked, as are the density, the permittivity and the bonds.", "properties": {}}, "caveats": ["The potential feels no long-range field, and it sets where the ions near the interface end up, and so the interface's dipole. Melting eight pairs again in r²SCAN moved their mean barriers by up to 0.7 eV, and the standard errors leave that out.", "A stack has a gap if r²SCAN gives it over 0.3 eV at its one k-point. The others are averaged in, and the mean is unsound if they are the majority.", "By our own rule, a cell is partly crystallised if its cations' strongest Bragg peak is over half a perfect crystal's. Glassy ones have 0.15 to 0.4 of it, and some lie between.", "The hybrid's gaps of these glasses can miss those of real films by about 2 eV either way. Silica's is 9.9 eV against a measured 8.9 (Afanas'ev and Stesmans, 2000)."], "against_photoemission": "This very pair wasn't compared. In the check's Al₂O₃ on InP, the insulator's conduction edge over the channel's valence edge is within 0.1 eV of one group's measured value, and the barrier for holes is 1.08 eV above what follows from that group's gap of the insulator. This design may miss by another amount.", "percent_of_stacks_with_a_gap": 100.0, "channel_gap_ev": 1.329, "values": {"electron_barrier_ev": 4.414, "hole_barrier_ev": 2.811, "insulator_gap_ev": 8.555, "density_g_cm3": 2.375, "optical_permittivity": 2.264}, "standard_errors_of_sampling": {"electron_barrier_ev": 0.113, "hole_barrier_ev": 0.119, "insulator_gap_ev": 0.087, "density_g_cm3": 0.045, "optical_permittivity": 0.028}, "standard_deviation_between_stacks_ev": 0.335, "with_the_glass_edges_from": {"r2scan": {"electron_barrier_ev": 3.309, "hole_barrier_ev": 0.34}, "hse06": {"electron_barrier_ev": 3.546, "hole_barrier_ev": 1.208}, "dielectric_dependent_pbe0_at_rest": {"electron_barrier_ev": 4.537, "hole_barrier_ev": 2.912}}, "partly_crystallised_but_counted_with_the_rest": {"stacks": "0 of 10", "cells_of_the_glass": "0 of 6"}, "definitions": "The barrier for holes is the channel's valence edge less the insulator's, and that for electrons is the insulator's conduction edge less the channel's. By our own rule, the glass's valence edge passes over one filled level for every 20 anions, which in oxides usually puts it 0.2 to 0.7 eV under the highest, and with nitrogen can put it further. Its conduction edge passes over up to as many empty levels that are spread over fewer than ten atoms.", "run_times": ["r²SCAN and HSE06 on the channel's crystal in our DFT code (8 atoms): 28 s on 16 vCPUs (AMD EPYC).", "melt, quench and vibrations of the glass with PET-MAD, 6 runs (121 atoms): 1,973 to 2,787 s each on 4 vCPUs (AMD EPYC).", "r²SCAN relaxation of the glass in our DFT code, 6 runs (121 atoms): 88 to 274 s each on 16 vCPUs (AMD EPYC).", "levels of the glass in our DFT code, once with HSE06 and twice with dielectric-dependent PBE0, 6 runs (121 atoms): 221 to 248 s each on 16 vCPUs (AMD EPYC).", "melt and quench of the insulator on the channel with PET-MAD, 10 runs (265 atoms): 907 to 1,501 s each on 16 vCPUs (AMD EPYC, Intel Xeon).", "r²SCAN relaxation of the stack in our DFT code, 10 runs (265 atoms): 253 to 641 s each on 16 vCPUs (Intel Xeon)."]}